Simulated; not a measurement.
{"formula": "Y4Ag3", "space_group": "I4/mmm", "property": "relaxed structure and formation energy", "method": {"name": "r²SCAN", "program": "dft", "known_error": "On alloys and other crystals with few anions or none in our tests, it missed measured formation enthalpies by 0.05 eV per atom and volumes by 1.5% on average. Its competing phases and elements may have used any of our builds. Put on one zero, their energies agreed within 0.13 meV per atom in nine of ten, but about one magnetic run in fifty ended in another state."}, "notes": ["A learned potential took the relaxation's first steps, and DFT finished it. No distortion of lower symmetry was looked for, except any that an order of spins or orbitals brings, so the crystal may be unstable against one.", "The hull is built from a list of measured and predicted phases of these elements, in the same method. Most of those were relaxed by a learned potential and then loosely by DFT, which in a few left the potential's cell as it was.", "In our tests the cohesive energies of 22 transition metals missed by 0.4 eV per atom on average, and a compound carries its elements' errors in proportion.", "The states at the Fermi level are averaged over about 0.1 eV.", "A label such as Y1 counts that element's sites, in the structure's order.", "The formation energy is relative to hcp Y (ferromagnetic in r²SCAN, unlike the real metal; the moments lower that metal by about 40 meV per Y atom) and fcc Ag.", "Our list of phases has no other structure of this formula, so none was compared.", "r²SCAN can give a metal moments that are too large, or that the real one lacks, and can choose the wrong order."], "caution": "Some of these results are doubtful; see the notes after them.", "structure": {"cell": {"a": 3.684, "c": 26.304}, "sites": [["Y", "4e", 0, 0, 0.1613], ["Y", "4e", 0, 0, 0.4318], ["Ag", "2a", 0, 0, 0], ["Ag", "4e", 0, 0, 0.278]], "relaxed_in": "r²SCAN", "before_relaxation": {"source": "a calculated one from the Alexandria database", "space_group": "I4/mmm", "cell": {"a": 3.674, "c": 26.83}, "sites": [["Y", "4e", 0, 0, 0.1603], ["Y", "4e", 0, 0, 0.4318], ["Ag", "2a", 0, 0, 0], ["Ag", "4e", 0, 0, 0.2775]]}}, "values": {"formation_energy_eV_per_atom": -0.21, "energy_above_hull_meV_per_atom": 70, "cohesive_energy_eV_per_atom": 3.79, "band_gap_eV": 0.0, "states_at_fermi_level_per_eV_per_atom": 0.68, "unenhanced_sommerfeld_coefficient_mJ_per_K2_per_mol_of_atoms": 1.59, "density_g_per_cm3": 6.32, "volume_Å3_per_atom": 25.5, "magnetic_order": "ferromagnetic", "kind_of_order_is_decided_in_this_method": false, "net_moment_μB_per_formula_unit": 2.41, "dimensions_of_bonding": 3, "is_polar": false, "nearest_neighbours_Å": {"Ag–Ag": 2.99, "Y–Ag": 3.06}, "neighbours": {"Y1": "5 Ag (4 at 3.06 and 1 at 3.07 Å) and 8 Y (4 at 3.58 and 4 at 3.68 Å)", "Y2": "4 Ag at 3.16 Å and 9 Y (4 at 3.58, 1 at 3.59 and 4 at 3.68 Å)", "Ag1": "8 Y at 3.16 Å and 4 Ag at 3.68 Å", "Ag2": "4 Ag at 2.99 Å and 5 Y (4 at 3.06 and 1 at 3.07 Å)"}, "lowest_mixture_of_other_formulas": [{"formula": "YAg", "space_group": "Pm-3m", "share_of_atoms": 0.571, "formation_energy_eV_per_atom": -0.323, "structure_is_from": "the Materials Project"}, {"formula": "Y2Ag", "space_group": "Pnma", "share_of_atoms": 0.429, "formation_energy_eV_per_atom": -0.221, "structure_is_by_analogy": true}], "energy_above_that_mixture_meV_per_atom": 70}, "notes_on_the_results": {"notes": ["The magnetic order is undecided, since the lowest states are too close to rank with confidence."]}, "run_times": {"relaxation_and_ground_state": ["The learned potential PET-MAD, first guess at the structure, which DFT may not use (7 atoms): 11 s on 4 vCPUs (AMD EPYC).", "r²SCAN single point, 11 runs: from 7 s (7 atoms, 200 k-points, light settings) to 37 s (14 atoms, 100 k-points, spin-polarised, light settings) on 4 vCPUs (AMD EPYC), summing to 3.6 min.", "r²SCAN single point, 9 runs (14 atoms, spin-polarised): from 11 s (242 k-points) to 21 s (100 k-points, light settings) on 16 vCPUs (AMD EPYC), summing to 2.6 min.", "r²SCAN relaxation (7 atoms, 200 k-points, spin-polarised, 6 steps): 13 s on 16 vCPUs (AMD EPYC).", "r²SCAN single point with band energies (7 atoms, 484 k-points, bands at 151 k-points, spin-polarised): 14 s on 16 vCPUs (AMD EPYC).", "Together these used 64 vCPU-minutes."]}}